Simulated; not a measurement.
{"formula": "VSe2", "space_group": "Fmm2", "property": "one free layer's structure and bands, and the energy to peel it off the crystal", "method": {"name": "r²SCAN+rVV10, with HSE06 for the gap that is marked so", "program": "dft", "known_error": "Layers with moments or a Hubbard U are all but untested against measurement, and in our tests of r²SCAN+rVV10 on others its exfoliation energies lay within the wide scatter of measurements for three crystals and 35% under the one measurement for a fourth, the gaps of 11 monolayers were on average a fifth narrower than tunnelling spectra give on a substrate (which itself narrows them), and the ionisation energies of three dichalcogenides were within 0.15 eV of the usual values on a substrate, so that with the narrow gaps their affinities came out 0.4 to 0.6 eV too large, while wide-gap BN's ionisation energy was 1.5 eV too small. Those tests were all without HSE06."}, "notes": ["The layer's values leave out spin–orbit coupling.", "The free layer keeps the order of spins that it has within the crystal, though the crystal as a whole is antiferromagnetic, and no other was tried.", "The shortest contact between the crystal's layers is Se–Se.", "The layer was relaxed with about 14 Å of vacuum between its images, keeping its symmetry, and wasn't tested for distortions or unstable vibrations. Its cell is converged to about 0.3% by its stress, with any steps made between relaxations in fixed cells.", "The space group and the ground state are the bulk crystal's, as are the sizes of the errors in the later notes, though their warnings about the method hold for the layer too.", "The remaining notes are on the crystal's structure and ground state.", "Without a U, the gap in r²SCAN+rVV10 of a compound with moments on an open d shell can be several times too narrow.", "r²SCAN+rVV10 can choose the wrong magnetic order, or give one to a crystal that really has none."], "caution": "Some of these results are doubtful; see the notes after them.", "structure": {"free_layer": {"layer_group_in_its_standard_setting": "p-6m2", "cell": {"a": 3.334, "b": 3.334, "gamma": 120.0}, "columns": ["element", "x", "y", "height_Å", "moment_within_its_sphere_μB"], "atoms": [["V", 0.0, 0.0, 0.0, 1.05], ["Se", 0.6667, 0.3333, -1.582, -0.1], ["Se", 0.6667, 0.3333, 1.582, -0.1]], "relaxed_in": "r²SCAN+rVV10"}, "bulk_crystal": {"cell": {"a": 3.343, "b": 12.962, "c": 5.76}, "sites": [["V", "4a", 0, 0, 0], ["Se", "8c", 0, 0.122, 0.3338]], "relaxed_in": "r²SCAN+rVV10", "starting_structure": "a calculated one from the Alexandria database"}}, "values": {"exfoliation_energy_meV_per_Å2": 20.3, "exfoliation_energy_meV_per_atom": 65, "exfoliation_energy_from_a_better_stacking_meV_per_Å2": 21.7, "layer_band_gap_eV": 0.64, "layer_gap_is_direct": true, "layer_valence_top_at": "K", "layer_conduction_bottom_at": "K", "layer_band_gap_hse06_eV": 0.93, "layer_ionisation_energy_eV": 5.93, "layer_electron_affinity_eV": 5.29, "layer_magnetic_order": "ferromagnetic", "layer_net_moment_μB_per_formula_unit": 1.0, "layer_thickness_between_outermost_nuclei_Å": 3.16, "layer_strain_when_freed_percent": {"least": -0.3, "greatest": 0.3}, "layer_spacing_in_the_crystal_Å": 6.48, "shortest_contact_between_layers_Å": 3.71}, "ground_state": {"method": "r²SCAN+rVV10", "program": "dft", "energy_above_hull_meV_per_atom": 10, "magnetic_order": "antiferromagnetic"}, "notes_on_the_results": {"notes": ["Those differ slightly, which adds to the error of any difference between the runs, and can by itself fail a check.", "By an estimate from runs of rigid layers, the crystal would gain 1.4 meV/Å² by sliding its layers to another stacking.", "Where the edges lie is less sure than the gap, since other valleys may come close.", "In HSE06, by the DFT code, at the same positions and without spin–orbit coupling, the layer's gap is 0.93 eV. The crystal's gap in HSE06 is 0.70 eV."]}, "run_times": {"this_property": ["r²SCAN+rVV10 single point, 8 runs (spin-polarised): from 11 s (3 atoms, 81 k-points, cell with vacuum) to 53 s (6 atoms, 243 k-points) on 4 vCPUs (AMD EPYC), summing to 3.9 min.", "r²SCAN+rVV10 single point, 6 runs (6 atoms, 243 k-points, spin-polarised): 13 to 18 s each on 16 vCPUs (AMD EPYC), summing to 90 s.", "r²SCAN+rVV10 relaxation in a fixed cell, 2 runs (3 atoms, 81 k-points, spin-polarised, cell with vacuum): 9 s (2 steps) and 10 s (4 steps) on 4 vCPUs (AMD EPYC).", "r²SCAN+rVV10 single point with band energies, 3 runs (3 atoms, 81 k-points, spin-polarised, cell with vacuum): from 11 s (bands at 19 k-points) to 21 s (bands at 98 k-points) on 4 vCPUs (AMD EPYC), summing to 43 s.", "HSE06 single point with band energies, 5 runs (spin-polarised): from 21 s (6 atoms, 60 k-points, bands at 5 k-points) to 35 s (3 atoms, 72 k-points, bands at 2 k-points, cell with vacuum) on 16 vCPUs (AMD EPYC), summing to 2.2 min.", "PBEsol+U single point (3 atoms, 25 k-points, spin-polarised, cell with vacuum): 5 s on 4 vCPUs (AMD EPYC).", "PBEsol+U search for the lowest filling of the orbitals, 2 runs (spin-polarised, light settings): 24 s (6 atoms, 30 k-points) and 35 s (3 atoms, 25 k-points, cell with vacuum) on 4 vCPUs (AMD EPYC).", "PBEsol+U single point, 3 runs (spin-polarised): from 5 s (6 atoms, 30 k-points) to 7 s (3 atoms, 25 k-points, cell with vacuum) on 4 vCPUs (AMD EPYC), summing to 18 s.", "Together these used 84 vCPU-minutes."]}}